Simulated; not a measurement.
{"formula": "Sr2ScTaO6", "space_group": "P2_1/c", "property": "point defect", "of": {"defect": "Mg on Sc's site"}, "method": {"name": "r²SCAN supercell at one k-point, searched from several starting structures in PBEsol, relaxed in VASP, given its energies by single points in our DFT code, corrected for its size, and set against HSE06's band edges", "program": "VASP 6.6.1 for the supercells' structures, with our DFT code for their energies, our DFT code for the band edges and the permittivity, and pydefect 0.10.1 for the correction", "known_error": "Twenty-four acceptors' levels were 0.26 eV from measured ones on average, and mostly too deep, and localised holes were up to 0.8 eV too deep; formation energies were 0.5 eV off for Schottky and Frenkel pairs, nearly all in halides, and a like calculation of neutral oxygen vacancies was 0.8 eV off. All those tests but the oxygen vacancies' had VASP's energies for the supercells, and not our DFT code's. The cells weren't relaxed again in our DFT code, which would usually change the energies only slightly. A capture's relaxation and emission peak are more sensitive to that."}, "notes": ["Charges from +3 to −1 were calculated, in a supercell of 80 atoms whose images lie 11.4 Å apart. There, at one mean-value k-point, away from Γ, VASP relaxed 15 defect structures with PBEsol, and then, with r²SCAN, the best at each charge that the defect held. A relaxation stops, often at its first step in the second functional, once it is predicted to gain under 4 meV more in the first or 8 meV in the second, and that gain is counted. One that runs out of steps may have up to 50 meV left. The size correction (after Kumagai and Oba) uses a static permittivity of 30 to 36 by axis.", "The remaining notes are on the crystal's structure and ground state.", "In a wide-gap oxide of Ti, V, Nb, Ta, Mo or W, the gap in r²SCAN is typically 0 to 15% below the measured edge of absorption, by our tests."], "caution": "Some of these results are doubtful; see the notes after them.", "values": {"host_band_gap_eV": 5.09, "stable_charges": [1, 0, -1], "further_charges_may_be_stable": true, "transition_levels": [{"charges": "+1/0", "above_valence_band_eV": null, "below_conduction_band_eV": null}, {"charges": "0/-1", "above_valence_band_eV": 0.84, "below_conduction_band_eV": 4.25, "kind": "hole localised at the defect"}], "formation_energy_with_fermi_level_at_valence_band_top_eV": {"+1": null, "0": 1.21, "-1": 2.05}, "formation_energy_with_fermi_level_in_mid_gap_eV": -0.5, "growth_for_these_energies": {"favours_the_defect": "most", "chemical_potentials_from_elements_at_0_K_eV": {"Mg": -4.85, "Sc": -8.49}, "in_equilibrium_with": ["O₂ gas at 1000 K and 1 bar", "solid MgO from the Materials Project", "solid SrO from the Materials Project", "solid Sr₃MgTa₂O₉ from our own calculations"]}, "unpaired_electrons": {"+1": null, "0": 1, "-1": 0}, "capture_of_a_carrier": {"charge_before": 0, "captures": "electron", "zero_phonon_line_eV": 4.25, "relaxation_energy_eV": 1.27, "mean_phonon_energy_meV": 53, "huang_rhys_factor": 24.1, "classical_barrier_to_nonradiative_capture_eV": 1.76, "emission_peak_if_radiative_eV": 2.99, "emission_width_at_300_K_eV": 0.69}}, "structure": {"cell": {"a": 5.703, "b": 5.704, "c": 9.862, "beta": 125.28}, "sites": [["Sr", "4e", 0.2539, 0.0201, 0.7499], ["Sc", "2a", 0, 0, 0], ["Ta", "2d", 0.5, 0, 0.5], ["O", "4e", 0.197, 0.0098, 0.2569], ["O", "4e", 0.2619, 0.7173, 0.0309], ["O", "4e", 0.3153, 0.2299, 0.0316]], "relaxed_in": "r²SCAN", "starting_structure": "a calculated one from the Materials Project"}, "ground_state": {"method": "r²SCAN", "program": "our DFT code", "energy_above_hull_meV_per_atom": 0, "magnetic_order": "none"}, "notes_on_the_results": {"notes": ["Aligned by the mean electrostatic potential, HSE06's valence-band top lies 0.72 eV below r²SCAN's, and its conduction-band bottom 0.34 eV above r²SCAN's, whose gap is 4.03 eV with the supercell's settings. These values leave out spin–orbit coupling, which narrows the ground state's gap by 0.06 eV. Unless it is said below, a deep level stays put while those edges move, so its depth changes by that edge's shift.", "The formation energies and levels are from single points in our DFT code with r²SCAN, at the same k-point, on the structures that VASP relaxed: the perfect cell's and the defect's at charges of +3, +2, +1 and −1, and also as the trapped hole distorts it. The elements' energies are our DFT code's too, as the chemical potentials are. The structures, the spins, the orbitals that decide which states count and the relaxation that follows a capture are VASP's. So are r²SCAN's own gap and band edges above, and the energy by which the perfect crystal traps a carrier, which therefore compares only roughly with the energies here.", "The level (+1/0) isn't settled, since if the localised hole comes out too deep, it comes out too near the valence band. At the level (0/−1) the hole is localised on a single O (one with 1 Mg, 4 Sr and 1 Ta neighbours). Its energy is taken from the orbital that it empties, in the distorted cell with that orbital filled, since r²SCAN would spread it out, and moves with the valence-band top from r²SCAN to HSE06.", "At a charge of −1, it has 6 O at 2.10 Å, where Sc had 6 O at 2.10 Å. At a charge of +1, it has 6 O at 1.96 to 2.14 Å, where Sc had 6 O at 2.10 Å, and one O atom has moved 1.1 Å off its site, and two O have formed a bond of 1.54 Å. At a charge of 0 the defect has the localised hole. 72% of its orbital is on one O, with 9% on another O nearby. The first O's bond to Ta, of 1.95 Å, lengthens by 0.20 Å, its bond to Mg, of 2.10 Å, hardly changes, and its 4 bonds to Sr, of 2.52 to 3.11 Å, change by between −0.01 and +0.10 Å.", "At a charge of 0 the defect can capture an electron from the conduction-band bottom, which frees 4.25 eV. The atoms then move, by 2.9 amu^½ Å in mass-weighted distance, and give 1.27 eV to phonons, so the emission peaks at 2.99 eV. Of that relaxation, 0.38 eV is the correction for the cell's size, mostly for the ions' polarisation beyond it. The motion and its forces are only those within the cell. By the forces that set off that motion, the phonons' mean energy is 53 meV, and so the Huang–Rhys factor is 24. That makes the band 0.61 eV wide at half its height in the cold, and 0.69 eV at 300 K. The two states' parabolas cross 1.8 eV up, which is the classical barrier to capture without light. Any error in HSE06's gap passes into these energies. Stiff modes rule the phonons' mean energy, so the Huang–Rhys factor is a lower bound. In our tests in GaN, this method's emission peaks were 0.15 to 0.9 eV too low.", "A state at a charge of +2 isn't counted, since this method can't put a further, loosely held hole on the same footing as the trapped first one.", "By this method a hole also traps itself in the perfect crystal, by 0.53 eV, so no more than the rest of its depth binds it to the defect.", "O₂ is taken as no richer than at 1000 K and 1 bar, and all else is at 0 K. With the Fermi level less than 3.04 eV below the conduction-band bottom its energy is below zero, so it would form until it had pushed the Fermi level back.", "The charge 0 is stable by only 0.19 eV, which is within this method's error, so it may not be stable at all. This Mg has no valence electron left to give once the defect's charge is −1, so at +1 the further holes are on the host's atoms. Only the nearest neighbours are listed, so longer bonds may be left out. In such a compound of Ta, HSE06's gap may be too wide as well as too narrow, and the levels' depths err with it. The edges' error also passes into the formation energies of charged states, and of those with a shallow or localised carrier.", "With two or more holes, this defect may have a lower structure than the search found, since two O atoms can then bond, and not every pair was tried. So the values that this is likeliest to change aren't given, and the others are for the structures that were found.", "At one or more charges, the potentials at the distant atoms, on which the correction for the supercell's size is aligned, disagree among themselves. So that correction is unusually uncertain there, and the values that it's likeliest to spoil aren't given."]}, "run_times": {"this_property": ["Our DFT code, r²SCAN single point, 7 runs: from 6 s (20 atoms, 36 k-points) to 1.8 min (80 atoms, 1 k-point, spin-polarised, charged cell) on 4 vCPUs (Intel Xeon), summing to 6.1 min.", "Our DFT code, HSE06 single point with band energies (20 atoms, 24 k-points, bands at 3 k-points): 56 s on 16 vCPUs (AMD EPYC).", "Our DFT code, r²SCAN single point with band energies (20 atoms, 80 k-points, bands at 4 k-points): 27 s on 4 vCPUs (Intel Xeon).", "Our DFT code, r²SCAN DFPT Γ-point phonons, permittivity and Born charges with their ground state (20 atoms, 36 k-points, further k-points of its own for the field's response): 39 s on 16 vCPUs (AMD EPYC).", "pydefect, finite-size charge corrections, 23 runs: 2 to 4 s each on 4 vCPUs, summing to 51 s.", "Our DFT code, r²SCAN single point with band energies (20 atoms, 80 k-points, bands at 14 k-points): 36 s on 4 vCPUs (Intel Xeon).", "Its runs, timed or not, include those on the perfect crystal, and any on an element, but not those behind its hull of competing phases."]}}